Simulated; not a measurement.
{"formula": "Cs2CoMnS4", "space_group": "Fddd", "property": "Bader charges", "method": {"name": "r²SCAN+rVV10, with Bader's analysis of the density", "program": "our DFT code", "known_error": "In our tests on over 100 crystals, our DFT code's and VASP's mean charges of an element differed by 0.01 e in the median, and by about 0.3 e at most, in perchlorates, where our DFT code's match a calculation with all the electrons."}, "notes": ["A Bader charge is not an oxidation state: in a salt it's usually smaller, and in an alloy it also counts how the atoms share the space.", "Our own script averages the atoms' charges, and gives any maximum of the density on a bond between two like atoms of a non-metal or metalloid to those atoms.", "The remaining notes are on the crystal's structure and ground state.", "r²SCAN's large moments can open a gap in a chalcogenide or pnictide of Fe, Co or Ni that is really a metal, as FeSe is, though a real gap may also be over twice as wide.", "r²SCAN+rVV10 can choose the wrong magnetic order, or give one to a crystal that really has none."], "caution": "The crystal's structure or ground state is in some doubt; see the notes after the results.", "values": {"mean_charges_e": {"Cs": 0.82, "Co": 0.87, "Mn": 1.15, "S": -0.92}, "mean_basin_volumes_Å3": {"Cs": 37.1, "Co": 11.7, "Mn": 11.4, "S": 32.1}}, "structure": {"origin_choice": 2, "cell": {"a": 5.381, "b": 13.92, "c": 24.098}, "sites": [["Cs", "16g", 0.125, 0.125, 0.4474], ["Co", "8a", 0.125, 0.125, 0.125], ["Mn", "8b", 0.125, 0.125, 0.625], ["S", "32h", 0.1287, 0.2849, 0.9263]], "relaxed_in": "r²SCAN+rVV10", "starting_structure": "a calculated one from the Alexandria database"}, "ground_state": {"method": "r²SCAN+rVV10", "program": "our DFT code", "energy_above_hull_meV_per_atom": 5, "magnetic_order": "ferrimagnetic"}, "notes_on_the_results": {"notes": ["The remaining notes are on the crystal's structure and ground state.", "The crystal lies 5 meV per atom above another structure of this formula, one from our own calculations in space group Imm2."]}, "run_times": {"this_property": ["Our DFT code, r²SCAN+rVV10 single point with Bader charges (16 atoms, 80 k-points, spin-polarised): 69 s on 16 vCPUs (Intel Xeon)."]}}